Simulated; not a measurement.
{"formula": "MgRu2Ga2", "space_group": "P4/mbm", "property": "Mössbauer parameters", "of": {"nucleus": "99Ru"}, "method": {"name": "r²SCAN", "program": "dft", "known_error": "In our tests its isomer shifts missed 11 measured ones by 0.06 mm/s on average, of a range of 1.9."}, "notes": ["The parameters are for atoms at rest. Velocities are for the γ ray of 89.4 keV. The coupling is eQVzz, for the excited level's tabulated quadrupole moment Q of +231 mb (Stone, IAEA, INDC(NDS)-0833, 2021).", "The isomer shift is against Ru metal, from the density at the nucleus by a straight line that is fitted to the measured shifts of 11 sites. Four of those are complex ions, which we calculated in salts of our own choice. We haven't compared this nucleus's calculated couplings with measured ones."], "values": {"sites": {"Ru": {"isomer_shift_mm_per_s": -0.68, "quadrupole_coupling_mm_per_s": -0.22, "Vzz_1e21_V_per_m2": -2.85, "asymmetry": 0.02, "Vzz_axis": "along c"}}}, "structure": {"cell": {"a": 6.911, "c": 3.076}, "sites": [["Mg", "2a", 0, 0, 0], ["Ru", "4h", 0.1606, 0.6606, 0.5], ["Ga", "4g", 0.3653, 0.8653, 0]], "relaxed_in": "r²SCAN", "starting_structure": "a calculated one from the Open Quantum Materials Database"}, "ground_state": {"method": "r²SCAN", "program": "dft", "energy_above_hull_meV_per_atom": 0, "magnetic_order": "none"}, "notes_on_the_results": {"notes": ["By Löwdin's projections, Ru's d orbitals hold 7.69 electrons, and dxy + dx²−y² − (dxz + dyz)/2 − dz² is +0.28, with z along the axis of Vzz. These counts move charge from anions to cations, so they compare only between sites with like neighbours, and to about 0.03 electron. A positive imbalance makes Vzz more positive, but uneven p orbitals, which aren't counted, often outweigh it."]}, "run_times": {"this_property": ["r²SCAN single point with electric field gradients (10 atoms, 2,592 k-points): 16 s on 16 vCPUs (AMD EPYC).", "r²SCAN single point with electric field gradients (10 atoms, 1,274 k-points): 27 s on 4 vCPUs (AMD EPYC).", "r²SCAN single point (10 atoms, 550 k-points): 22 s on 4 vCPUs (AMD EPYC).", "Together these used 7.5 vCPU-minutes."]}}